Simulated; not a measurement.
{"formula": "SrEuMgWO6", "space_group": "F-43m", "property": "magnetic ordering temperature, exchange couplings and magnons", "method": {"name": "r²SCAN+U (U = 5.4 eV on Eu) linear response, with a classical Monte Carlo", "program": "The DFT code and UppASD 6.0.2", "known_error": "It gave 0.5 to 2.9 times the measured one, and came within a quarter for none."}, "notes": ["The spins are turned slightly, with all the electrons free to relax, and the energy is mapped on E = −Σ J e·e over pairs of unit vectors, so a positive J favours parallel spins.", "The magnons are from linear spin-wave theory without anisotropy.", "The Curie–Weiss temperature is much rougher than an ordering temperature, and can have the wrong sign where couplings compete.", "A coupling's neighbours are the number of such pairs that an atom of its first site has, on average.", "With the same couplings, quantum spins S would have mean-field and Curie–Weiss temperatures (S + 1)/S times as large as these classical ones.", "The model leaves out the spins' dipolar energy, which matters where they order at a few kelvin.", "With a U the couplings and magnons may still be too strong. Classical spins order too low, which can hide that in the temperature.", "The values leave out spin–orbit coupling.", "The remaining notes are on the crystal's structure and ground state.", "r²SCAN can make the volume of a compound of divalent Eu 5% too small.", "r²SCAN puts europium's filled 4f states too high, so the real gap may be much wider than r²SCAN's.", "The ground state's two gaps alone don't show whether spin–orbit coupling has inverted the bands.", "With spin–orbit coupling a gap in r²SCAN is usually too narrow, unless the bands are inverted, so it needn't be nearer the real one than the gap without.", "r²SCAN can choose the wrong magnetic order, or give one to a crystal that really has none."], "structure": {"cell": {"a": 7.896}, "sites": [["Sr", "4a", 0, 0, 0], ["Eu", "4b", 0.5, 0.5, 0.5], ["Mg", "4c", 0.25, 0.25, 0.25], ["W", "4d", 0.75, 0.75, 0.75], ["O", "24g", 0.5072, 0.25, 0.25]], "relaxed_in": "r²SCAN", "starting_structure": "a calculated one from the Materials Project"}, "values": {"curie_temperature_K": 3.5, "mean_field_temperature_K": 4.3, "curie_weiss_temperature_K": 4.3, "model_keeps_the_order": true, "magnon_bandwidth_meV": 0.43, "spin_wave_stiffness_meV_Å2": 1.7, "exchange_stiffness_pJ_per_m": 0.04, "mean_spins_with_what_they_induce_μB": {"Eu": 7.0}, "chief_couplings": [{"pair": "Eu–Eu", "distance_Å": 5.58, "neighbours": 12, "J_meV": 0.09}]}, "ground_state": {"method": "r²SCAN", "program": "dft", "energy_above_hull_meV_per_atom": 16, "magnetic_order": "ferromagnetic"}, "notes_on_the_results": {"notes": ["Europium's couplings are weak, so they can be sensitive to the PAW data, to the U, and to the orbitals on which that acts, which here are orthogonalised pseudo-atomic ones.", "In this calculation it is an insulator.", "All of one atom's couplings add up to: Eu +1.12 meV. The model fades them out between 7 and 14 Å, and each sum is of the faded ones, though the chief couplings are given whole.", "In the model this order is stable against every small turn, so no spiral, canting or other order lies lower.", "The response is on a k-mesh of 216 points, with a smearing of 0.05 eV."]}, "run_times": {"this_property": ["r²SCAN+U single point (10 atoms, 5×5×5 k-mesh, spin-polarised, light settings): 12 s on 4 vCPUs (Intel Xeon).", "r²SCAN+U single point with exchange couplings (10 atoms, 6×6×6 k-mesh, spin-polarised): 6.7 min on 4 vCPUs (Intel Xeon).", "UppASD, classical Heisenberg Monte Carlo temperature scan with the model's ground state and spin waves (1 spin and 43 couplings per cell, supercells of some thousands of spins): 82 s on 2 vCPUs (Intel Xeon).", "Together these used 30 vCPU-minutes."]}}